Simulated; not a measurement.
{"formula": "Sr4Bi2Sb", "space_group": "I-42d", "property": "optical response and colour of a metal", "method": {"name": "r²SCAN+rVV10", "program": "dft", "known_error": "In our tests on 21 metals, its reflectance near 633 nm missed the measured one by 4 percentage points in the median, but by 19 to 28 in copper, TiN and AuAl₂, and in an earlier test by 38 in VN."}, "notes": ["The spectrum is that of independent particles, without local fields or spin–orbit coupling. The free electrons' damping isn't calculated, but taken as 0.1 eV. The transitions between bands are smeared by 0.1 eV, and their lifetimes, which would smooth peaks and dips, are left out.", "A reflectance is a flat surface's at normal incidence, and the colour is that of its mirror reflection in daylight. They and ε are means over polarisations. The film is free-standing and has that mean ε, and the sunlight is AM1.5G. The sphere is far smaller than the wavelength, and a value for a range is a mean over photon energy. The dip is the lowest clear local minimum from 390 to 750 nm, and its place is only rough.", "The lowest plasmon is taken as the first energy at which ε₁ rises through zero with an ε₂ under 2, or under 5 if that zero is sharp. The strongest peak of energy loss can lie far higher. Over 8 eV ε₁ often grazes zero, so the plasmon can be many eV wide, and another zero could have counted. Its energy hasn't been tested against measurement."], "caution": "The crystal's structure or ground state is in some doubt; see the notes after the results.", "values": {"unscreened_plasma_energy_of_free_electrons_eV": 1.67, "polarisation_of_plasmon_and_onset": "none, as they are those of the mean ε", "lowest_plasmon_eV": 11.86, "interband_onset_eV": null, "reflectance_percent": {"450 nm": 38, "550 nm": 34, "633 nm": 25, "650 nm": 23}, "permittivity_at_633_nm": {"ε1": 8.9, "ε2": 0.28}, "dip_in_reflectance": {"wavelength_nm": 400, "reflectance_percent": 32}, "interband_ε2": {"0.5 eV": 37, "0.75 eV": 7.2, "1 eV": 6.8, "1.25 eV": 4.4, "1.5 eV": 1.6, "2 eV": 0.31, "3 eV": 8.5, "5 eV": 8.0}, "colour_CIELAB": {"L*": 64, "a*": -7, "b*": -8, "C*": 11}, "sunlight_absorbed_by_an_opaque_piece_percent": 69, "daylight_through_a_10_nm_film_percent": 55, "width_of_hyperbolic_range_eV": 0.0, "absorption_of_a_small_sphere_in_water_um2_per_um3": {"400 to 700 nm": 8.3, "700 to 1350 nm": 9.0}, "mean_interband_ε2_from_800_to_2500_nm": 8.1}, "structure": {"cell": {"a": 10.033, "c": 10.082}, "sites": [["Sr", "16e", 0.0719, 0.1786, 0.2991], ["Bi", "8d", 0.378, 0.25, 0.125], ["Sb", "4a", 0, 0, 0]], "relaxed_in": "r²SCAN+rVV10", "starting_structure": "a calculated one from the Alexandria database"}, "ground_state": {"method": "r²SCAN+rVV10", "program": "dft", "energy_above_hull_meV_per_atom": 25, "magnetic_order": "none"}, "notes_on_the_results": {"notes": ["The free electrons' plasma energy is 1.67 eV (1.7 across c and 1.6 along c). The mean ε₁ first rises through zero at 0.25 eV, but with an ε₂ of 48 that is too damped to count as a plasmon. The lowest zero that is sharp, or has little loss, is the plasmon at 11.86 eV.", "Up to 8 eV, the mean ε₂ of the transitions between bands has local peaks of 13 at 2.6 eV and 11 at 4.4 eV. It is already over 1 at 0.3 eV, the lowest energy that is looked at, so no onset is given. But it falls under 1 higher up. Counting only energies below 5 eV, it stays there longest from 1.60 eV, and that stretch ends at 2.08 eV. A clear window, in which it stays under 1 just above the plasmon, is looked for only where the plasmon lies under 5 eV.", "Between 0.5 and 5 eV, a small sphere of it in water absorbs with its most prominent peak at 1.25 eV, where its cross-section for each volume is 16 μm² per μm³ and ε is 0.32 + 4.4i for the polarisation that absorbs most. By 5 eV that cross-section has risen further, to 62. The sphere's plasmon needs ε₁ near −3.5 and a small ε₂.", "The remaining notes are on the crystal's structure and ground state.", "Spin–orbit coupling takes the ground state's density of states at the Fermi level from 0.79 to 0.44 per eV per atom. So large a change may come from a sharp peak, and is then unreliable."]}, "run_times": {"this_property": ["r²SCAN+rVV10 single point with independent-particle optics (14 atoms, 5×5×5 k-mesh, 260 bands, k·p interpolation between the k-points): 3.8 min on 4 vCPUs (AMD EPYC)."]}}